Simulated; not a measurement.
{"formula": "Re2Sb4O13", "space_group": "P-1", "property": "refractive index and optical absorption", "method": {"name": "r²SCAN+rVV10 by independent particles, moved to HSE06's gap, without excitons, local fields, phonons or spin–orbit coupling", "program": "dft", "known_error": "In our tests on 54 crystals with direct gaps over 1.2 eV, it missed the refractive index measured below the gap by 3% on average, while Abbe numbers were about a quarter too high, and absorption near the edge was often only half the measured."}, "notes": ["Local fields would lower the index and the absorption most for light polarised perpendicular to its layers. In our tests on four layered semiconductors, that index less the one within the layers was 0.2 to 0.6 too high, so a large birefringence may be half the real one, and a small one many times too small or of the wrong sign. If p, d or f levels of Re and Sb form a band edge, spin–orbit coupling mixes them, which can brighten a weak or forbidden transition, though not one that parity forbids, and can shrink the spread between polarisations.", "The onsets share the error of HSE06's gap. In our tests on 25 oxides of early transition metals to which it gave 2 to 4 eV, HSE06 missed the measured gap, mostly an edge of absorption, by 0.4 eV on average, and was usually too wide.", "Coordinates of k are in the reciprocal axes of the conventional cell.", "The remaining notes are on the crystal's structure and ground state.", "The gap in r²SCAN+rVV10 is typically 20 to 30% too narrow, by our tests."], "structure": {"cell": {"a": 7.693, "b": 9.247, "c": 9.848, "alpha": 73.16, "beta": 69.16, "gamma": 66.43}, "sites": [["Re", "2i", 0.1587, 0.1706, 0.1332], ["Re", "2i", 0.3166, 0.0415, 0.7242], ["Sb", "2i", 0.2066, 0.7703, 0.4583], ["Sb", "2i", 0.2123, 0.3915, 0.3946], ["Sb", "2i", 0.3026, 0.6559, 0.0683], ["Sb", "2i", 0.3223, 0.4618, 0.766], ["O", "2i", 0.0507, 0.6825, 0.9131], ["O", "2i", 0.0748, 0.596, 0.5039], ["O", "2i", 0.1528, 0.2009, 0.3016], ["O", "2i", 0.1422, 0.1217, 0.8747], ["O", "2i", 0.1571, 0.5163, 0.2089], ["O", "2i", 0.1504, 0.9804, 0.1679], ["O", "2i", 0.204, 0.0704, 0.5904], ["O", "2i", 0.3489, 0.6446, 0.6077], ["O", "2i", 0.3738, 0.1883, 0.0047], ["O", "2i", 0.3813, 0.6418, 0.2984], ["O", "2i", 0.4214, 0.5061, 0.9097], ["O", "2i", 0.4295, 0.8395, 0.7756], ["O", "2i", 0.4882, 0.1418, 0.652]], "relaxed_in": "r²SCAN+rVV10", "starting_structure": "a measured one from the Crystallography Open Database"}, "values": {"refractive_index_at_long_wavelengths": 2.13, "electronic_permittivity": 4.53, "refractive_index_at_589_nm": 2.2, "refractive_index_at_589_nm_by_polarisation": {"at 14° from a": 2.18, "at 11° from b": 2.2, "nearly perpendicular to the ab plane": 2.23}, "birefringence_at_long_wavelengths": 0.049, "birefringence_at_589_nm": 0.055, "abbe_number": 20, "onset_of_direct_absorption_at_1_per_μm_eV": 3.77, "onset_above_band_gap_eV": 0.09, "onset_of_direct_absorption_at_10_per_μm_eV": 4.14, "direct_absorption_at_589_nm_per_μm": 0, "efficiency_of_an_ideal_solar_cell_0.5_μm_thick_by_direct_absorption_percent": 0.3}, "ground_state": {"method": "r²SCAN+rVV10", "program": "dft", "energy_above_hull_meV_per_atom": 41, "magnetic_order": "none"}, "notes_on_the_results": {"notes": ["Every transition is moved up by 0.75 eV, which makes the least direct gap 3.76 eV, as in HSE06. The band gap in HSE06 is 3.69 eV, and without phonons nothing is absorbed between the two.", "The transition across r²SCAN+rVV10's least direct gap, at the zone-boundary point k = (0.5, 0, 0.5), is weak: its Kane energy 2|p|²/m is 0.23 eV, as a mean over polarisations. The first transition at that point whose mean Kane energy is 1 eV or more lies 1.72 eV higher.", "Some polarisation reaches 1 per μm at 3.76 eV, and at 3.87 eV all of them do, a spread of 0.12 eV. The first polarisation lies at 20° from b and the last at 36° from a, 85° apart.", "Up to 11 eV, the mean ε₂, smoothed by 0.1 eV, has peaks of 2.6 at 4.5 eV, 7.2 at 5.9 eV and 5.6 at 8.3 eV."]}, "run_times": {"this_property": ["HSE06 single point with band energies (38 atoms, 18 k-points, bands at 6 k-points): 82 s on 32 vCPUs (Intel Xeon).", "r²SCAN+rVV10 single point with independent-particle optics (38 atoms, 36 k-points, 310 bands, k·p interpolation between the k-points): 3.1 min on 16 vCPUs (Intel Xeon).", "r²SCAN+rVV10 single point with independent-particle optics (38 atoms, 36 k-points, 1 k-point for the optics, 82 empty bands): 81 s on 16 vCPUs (Intel Xeon).", "Together these used 1.9 vCPU-hours."]}}